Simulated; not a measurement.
{"material": "amorphous In₇₉Ge₂₁ oxide", "family": "amorphous oxide semiconductors", "design": {"base": "In", "second": "Ge", "second_percent": 21, "third": null, "third_percent": 0, "fourth": null, "fourth_percent": 0}, "nominal_atomic_percent": {"Ge": 8.06, "In": 30.33, "O": 61.61}, "method": "One cell of this glass, which learned potentials quenched from the melt and DFT then relaxed. One cell's values scatter about the glass's. Springs kept the hot anions from pairing. So fast a quench leaves more disorder than a real glass has, and the composition may really crystallise or unmix. VASP then calculated the cells in r²SCAN+rVV10 at one k-point, without spin. A cell counts as relaxed if no force is over 0.15 eV/Å. A learned potential proposes how the ions follow a strain or a field, and directions in which it slides are pinned. That can leave one cell's modulus a fifth too high. The moduli are Voigt's averages, an upper bound. Neighbours are counted within 1.32 times the cation's usual distance to its three nearest anions, and their means are over the cations. The mean bond length averages each kind of bond's median. The formation energy is from the elements' crystals and molecules, whose runs had their own cutoff and k-meshes, with no correction. The electrons' responses are plain r²SCAN's. ε∞ is from our DFT code, by perturbation theory on a 3×3×3 mesh, with the cells as VASP had relaxed them. The ions' part of κ is VASP's, with Born charges from a finite field at one k-point. The spectrum is VASP's, of independent electrons on a 3×3×3 mesh, with the empty bands raised by HSE06's shift. Tauc's line is fitted where α is 30,000 to 200,000 per cm, and no gap is given where it ends well below the cells' lowest transitions. The index is at 633 nm, from our DFT code's ε∞, with that spectrum's dispersion.", "check_against_measurements": {"summary": "Against measurements on dense films and bulk glasses of oxides and oxynitrides, this method's mean error, and its root-mean-square error in a change, were: density 1% low and 5% (45 cases); Young's modulus 18% low and 21% (29 cases); index 1% high and 3% (34 cases); dielectric constant κ 3% low and 37% (76 cases); Tauc gap 13% low and 23% (31 cases, and 1 with no value). Over amorphous materials of all sorts, they were 1% high and 2% for 50 bond lengths, and 1% high and 13% for 53 coordination numbers. No formation energy or thermal conductivity was compared. Those cases had ε∞ from VASP's finite field at one k-point, so the index and κ with our DFT code's ε∞ haven't been compared with measurements.", "properties": {"density": {"bar": "met", "least_change_taken_as_resolved": "12%"}, "Young's modulus": {"bar": "missed, with an error in a change of 21% (23% among films), against a bar of 11% and 64% for predicting no change", "least_change_taken_as_resolved": "26%"}, "refractive index": {"bar": "missed, with an error in a change of 4.1% among films, against a bar of 3.5% and 19% for predicting no change", "least_change_taken_as_resolved": "7%"}, "dielectric constant κ": {"bar": "missed, with an error in a change of 37% (45% among films), against a bar of 15% and 90% for predicting no change", "least_change_taken_as_resolved": "57%"}, "mean bond length": {"bar": "missed, with an error in a change of 2.7% among films, against a bar of 2% and 22% for predicting no change", "least_change_taken_as_resolved": "4%"}, "mean coordination number": {"bar": "missed, with an error in a change of 13% (15% among films), against a bar of 10% and 69% for predicting no change", "least_change_taken_as_resolved": "17%"}}}, "atoms_in_the_cell": {"Ge": 8, "In": 30, "O": 61}, "density_g_per_cm3": 6.533, "youngs_modulus_gpa": 103.838, "mean_coordination": 5.658, "mean_bond_length_angstrom": 2.111, "formation_energy_ev_per_atom": -1.801, "static_dielectric_constant": 16.338, "refractive_index": 2.113, "bulk_modulus_gpa": 105.491, "shear_modulus_gpa": 38.863, "electronic_dielectric_constant": 4.242, "hse06_gap_between_levels_at_gamma_ev": 2.332, "failures": [], "structure_from_the_learned_potential": {"cubic_cell_side_angstrom": 10.875, "positions_angstrom": {"Ge": [[7.917, 4.913, 2.294], [6.915, 6.605, 7.954], [1.352, 3.783, 7.154], [8.472, 1.754, 3.293], [3.189, 1.243, 1.528], [7.203, 10.327, 8.133], [10.073, 3.186, 8.937], [1.657, 7.069, 4.253]], "In": [[2.296, 8.429, 8.515], [4.251, 2.123, 6.228], [8.686, 1.496, 6.404], [4.868, 9.036, 6.71], [0.38, 3.35, 1.258], [8.527, 0.939, 10.8], [1.151, 0.524, 7.076], [2.856, 8.48, 0.972], [0.945, 0.323, 10.333], [8.615, 9.871, 2.29], [10.411, 9.563, 5.041], [10.092, 8.67, 9.592], [2.993, 10.145, 4.153], [5.809, 2.842, 1.382], [4.0, 0.266, 9.208], [6.259, 10.641, 4.275], [4.987, 7.361, 3.208], [1.248, 5.928, 10.238], [3.231, 3.211, 9.617], [7.748, 7.316, 4.765], [10.368, 4.386, 4.265], [6.544, 3.036, 8.758], [4.815, 5.974, 0.142], [10.257, 7.178, 1.812], [10.271, 6.596, 6.776], [6.784, 4.302, 5.287], [3.192, 4.259, 3.399], [6.747, 8.639, 10.671], [8.555, 5.712, 10.257], [4.149, 5.64, 6.442]], "O": [[4.207, 5.64, 2.169], [8.699, 5.378, 5.359], [7.122, 5.076, 0.749], [3.977, 2.538, 2.444], [10.359, 5.295, 0.43], [6.362, 6.813, 9.638], [7.287, 10.308, 0.809], [9.378, 1.097, 1.961], [10.462, 2.478, 7.384], [5.061, 7.967, 1.095], [10.0, 10.854, 6.622], [3.413, 10.495, 2.137], [2.046, 1.508, 8.971], [9.2, 8.134, 5.918], [0.994, 7.872, 5.64], [9.106, 2.667, 4.672], [4.527, 3.895, 5.209], [9.27, 3.747, 2.379], [4.153, 1.505, 0.074], [0.534, 4.906, 6.073], [10.319, 2.237, 10.387], [2.725, 9.835, 10.287], [4.459, 0.694, 4.819], [2.055, 2.374, 6.317], [2.074, 4.171, 0.2], [0.702, 9.874, 8.57], [2.902, 4.456, 7.787], [2.916, 5.938, 4.706], [8.146, 9.095, 8.889], [1.488, 1.434, 1.193], [8.505, 3.921, 9.029], [5.896, 6.258, 4.768], [5.034, 4.056, 10.274], [6.994, 8.818, 3.416], [1.31, 10.694, 5.061], [7.932, 1.013, 8.552], [3.1, 6.976, 10.187], [0.84, 7.828, 0.465], [10.035, 10.331, 10.867], [6.659, 4.066, 3.143], [4.7, 2.072, 8.255], [6.909, 2.633, 6.545], [6.095, 5.103, 7.438], [1.183, 3.611, 3.197], [10.199, 8.904, 3.048], [3.254, 10.208, 7.427], [4.654, 8.952, 4.62], [5.707, 9.894, 9.059], [0.47, 7.166, 8.595], [6.527, 10.514, 6.522], [6.597, 7.842, 6.817], [0.536, 4.335, 8.743], [0.402, 6.203, 3.392], [6.744, 1.494, 2.902], [8.465, 6.471, 2.819], [3.72, 7.429, 7.355], [7.019, 2.304, 10.722], [2.542, 8.144, 3.118], [8.424, 0.17, 4.293], [8.651, 6.424, 8.246], [8.801, 7.675, 0.197]]}}, "structure_relaxed_by_dft": {"cubic_cell_side_angstrom": 10.833, "positions_angstrom": {"Ge": [[7.848, 4.888, 2.303], [6.891, 6.587, 7.937], [1.34, 3.755, 7.125], [8.474, 1.803, 3.24], [3.182, 1.221, 1.526], [7.189, 10.278, 8.082], [10.027, 3.176, 8.887], [1.651, 7.058, 4.254]], "In": [[2.277, 8.383, 8.466], [4.266, 2.094, 6.193], [8.635, 1.475, 6.352], [4.858, 9.012, 6.672], [0.363, 3.301, 1.262], [8.49, 0.932, 10.738], [1.16, 0.519, 7.041], [2.846, 8.445, 0.963], [0.929, 0.298, 10.296], [8.619, 9.845, 2.25], [10.362, 9.557, 5.013], [10.047, 8.61, 9.564], [2.977, 10.102, 4.142], [5.768, 2.841, 1.356], [3.979, 0.261, 9.16], [6.255, 10.612, 4.21], [4.934, 7.304, 3.209], [1.244, 5.885, 10.203], [3.21, 3.194, 9.581], [7.713, 7.31, 4.758], [10.325, 4.379, 4.273], [6.505, 3.028, 8.726], [4.788, 5.945, 0.143], [10.218, 7.14, 1.812], [10.23, 6.573, 6.757], [6.759, 4.292, 5.287], [3.168, 4.232, 3.401], [6.702, 8.613, 10.647], [8.517, 5.675, 10.236], [4.127, 5.61, 6.433]], "O": [[4.172, 5.597, 2.153], [8.679, 5.369, 5.391], [7.057, 5.069, 0.757], [3.954, 2.525, 2.441], [10.309, 5.247, 0.462], [6.319, 6.797, 9.611], [7.234, 10.291, 0.806], [9.395, 1.091, 1.933], [10.446, 2.505, 7.318], [5.035, 7.931, 1.104], [9.961, 10.815, 6.623], [3.423, 10.427, 2.121], [2.02, 1.499, 8.941], [9.179, 8.12, 5.891], [1.016, 7.878, 5.65], [9.065, 2.689, 4.672], [4.501, 3.881, 5.196], [9.17, 3.667, 2.361], [4.147, 1.49, 0.071], [0.577, 4.917, 6.038], [10.28, 2.209, 10.327], [2.72, 9.785, 10.229], [4.459, 0.689, 4.76], [2.077, 2.357, 6.289], [2.059, 4.134, 0.224], [0.687, 9.822, 8.534], [2.885, 4.448, 7.781], [2.945, 5.951, 4.676], [8.114, 9.053, 8.874], [1.474, 1.399, 1.199], [8.457, 3.912, 8.975], [5.879, 6.243, 4.766], [5.012, 4.037, 10.226], [7.0, 8.795, 3.377], [1.286, 10.708, 4.999], [7.912, 1.011, 8.514], [3.087, 6.94, 10.136], [0.835, 7.786, 0.458], [9.981, 10.258, 0.018], [6.587, 4.061, 3.161], [4.678, 2.055, 8.223], [6.855, 2.604, 6.517], [6.075, 5.077, 7.429], [1.158, 3.569, 3.201], [10.201, 8.876, 3.025], [3.233, 10.193, 7.353], [4.638, 8.904, 4.592], [5.676, 9.842, 8.991], [0.468, 7.119, 8.564], [6.529, 10.481, 6.462], [6.589, 7.832, 6.799], [0.516, 4.341, 8.715], [0.395, 6.175, 3.401], [6.743, 1.511, 2.852], [8.449, 6.421, 2.843], [3.719, 7.408, 7.329], [7.005, 2.312, 10.677], [2.515, 8.122, 3.094], [8.421, 0.203, 4.27], [8.63, 6.419, 8.243], [8.745, 7.638, 0.233]]}}, "run_times": ["r²SCAN response to a field in our DFT code, 4 runs (99 atoms): 28 to 30 s each on one H100."]}